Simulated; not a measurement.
{"formula": "TiCrSi", "space_group": "P4/nmm", "property": "magnetic ground state among collinear orders", "method": {"name": "r²SCAN", "program": "dft", "known_error": "On metals of V to Ni other than oxides and halides in our tests, it told rightly whether a magnet has a net moment or is an antiferromagnet in 82 of 96, made strong magnets' net moments 14% too large on average, and gave moments to 13 of 22 that have no magnetic order. Its competing phases and elements may have used any of our builds. Put on one zero, their energies agreed within 0.13 meV per atom in nine of ten, but about one magnetic run in fifty ended in another state."}, "notes": ["The moments are spins alone, and a site's is that within a sphere whose radius is about 0.4 of its atom's shortest bond.", "r²SCAN puts the magnetic metals Cr, Fe and Co too low in energy beside many of their compounds, so one that has been made can seem unstable, most of all where that element is among its competing phases.", "Plain r²SCAN's moments in the antiferromagnetic metals that we tested were about right where the measured ones are large, but 1 to 2 μB too high where those are about 2 μB or less. Plain r²SCAN also gives moments, small or large, to many metals that have no magnetic order.", "r²SCAN's large moments on Cr made several metals' volumes over 5% too large in our tests."], "caution": "Some of these results are doubtful; see the notes after them.", "structure": {"origin_choice": 2, "cell": {"a": 3.567, "c": 6.799}, "sites": [["Ti", "2c", 0.25, 0.25, 0.3563], ["Cr", "2a", 0.75, 0.25, 0], ["Si", "2c", 0.25, 0.25, 0.7363]], "relaxed_in": "r²SCAN", "starting_structure": "a calculated one from the Alexandria database"}, "values": {"magnetic_order": "antiferromagnetic", "kind_of_order_is_decided_in_this_method": true, "net_moment_μB_per_formula_unit": 0.0, "site_moments_μB": {"Cr": [2.51, -2.51]}, "list_of_orders": [{"order": "the ground state's order (spins opposed in all of the Cr–Cr pairs at 2.52 Å and all at 6.80 Å)", "energy_meV_per_magnetic_atom": -270}, {"order": "spins opposed in all of the Cr–Cr pairs at 2.52 Å and none at 6.80 Å", "energy_meV_per_magnetic_atom": -229}, {"order": "no moments", "energy_meV_per_magnetic_atom": 0}, {"order": "spins opposed in half of the Cr–Cr pairs at 2.52 Å and all at 6.80 Å (1.4 μB on Cr)", "energy_meV_per_magnetic_atom": 19.6}]}, "ground_state": {"method": "r²SCAN", "program": "dft", "energy_above_hull_meV_per_atom": 27}, "notes_on_the_results": {"notes": ["By their coarse meshes of k-points, the list's energies can be several meV off.", "Another structure of this formula, one built by analogy with a form of HfCrSi, in space group Pnma, lies 17 meV per atom below the crystal.", "Spins are opposed in all of the Cr–Cr pairs at 2.52 Å and in none at 3.57 Å.", "This is the lowest state found from 23 collinear starts. The list's distances and energies, per Cr, are from rougher runs with fewer k-points, on one structure close to the final one. With the two compared states relaxed and with the full k-points, this state lies 179 meV per Cr below the state without moments."]}}